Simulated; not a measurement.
{"formula": "Cs2AgYbCl6", "space_group": "Fm-3m", "property": "a calculation that gave no result", "of": {"calculation": "a calculation of field gradients", "settings": {"element": "Cl", "spin_orbit": false}}, "method": {"name": "a calculation of field gradients, for the crystal as relaxed in r²SCAN+rVV10", "program": "dft"}, "notes": ["The remaining notes are on the crystal's structure and ground state.", "r²SCAN binds trivalent Yb too weakly, by about 0.6 eV for each Yb atom beyond its usual error, and divalent YbCl₂ by 0.4, in our tests against measurement. It also puts Yb's filled 4f levels too high, which narrows the gap of a compound of divalent Yb or closes it.", "Beside the open 4f shell of trivalent Ce, Eu or Yb, the gap in r²SCAN+rVV10 usually opens at the 4f levels, and was 4 to 8 times too narrow in our tests on five oxides.", "r²SCAN+rVV10 can choose the wrong magnetic order, or give one to a crystal that really has none."], "caution": "The crystal's structure or ground state is in some doubt; see the notes after the results.", "structure": {"cell": {"a": 10.536}, "sites": [["Cs", "8c", 0.25, 0.25, 0.25], ["Ag", "4a", 0, 0, 0], ["Yb", "4b", 0.5, 0.5, 0.5], ["Cl", "24e", 0.2541, 0, 0]], "relaxed_in": "r²SCAN+rVV10", "starting_structure": "a guess, made by putting other elements into another crystal's structure, and relaxing or resizing it with learned potentials"}, "ground_state": {"method": "r²SCAN+rVV10", "program": "dft", "energy_above_hull_meV_per_atom": 0, "magnetic_order": "antiferromagnetic"}, "notes_on_the_results": {"notes": ["The electrons settled in another state when they were calculated again.", "The remaining notes are on the crystal's structure and ground state.", "A distortion to a lower symmetry strains the crystal by up to 0.4% and shifts atoms by up to 0.02 Å, which is averaged out in the structure that is given."]}, "run_times": {"this_calculation": ["r²SCAN+rVV10 single point with electric field gradients, 2 runs (20 atoms, 64 k-points, spin-polarised): 43 to 51 s each on 16 vCPUs (Intel Xeon)."]}}